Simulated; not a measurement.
{"material": "amorphous Y₂O₃ on monolayer MoSe₂", "family": "amorphous insulators on monolayer channels", "design": {"channel": "MoSe2", "host": "Y", "guest": null, "share": 0.4, "nitrogen": 0}, "what": "one periodic stack of amorphous Y₂O₃ and monolayer MoSe₂, with two interfaces", "formula": "Mo12Y46H8O73Se24", "method": "A stack is periodic, with one perfect trigonal prismatic sheet of 12 formula units between the two faces of a film of the insulator. The film was melted and quenched alone by the learned potential PET-MAD, with every mass set to 25 u, and four hydrogens on each face, which extra anions balance (two H₂O in an oxide). Restraints kept it within 21 Å, the anions apart, and each hydrogen on an anion near its face. That potential, with D3's dispersion, laid the sheet on the film and set the stack's height. Then r²SCAN+rVV10 relaxed its atoms for up to about eight steps at Γ, and r²SCAN at one other k-point lined up the sheet and the film's middle by the potentials at their atoms. The insulator's edges are medians over 6 cells of the glass alone, which PET-MAD quenched and r²SCAN relaxed. They are from PBE0 with 1/ε∞ of exact exchange, in one snapshot of PET-MAD's zero-point and 300 K vibrations. The sheet is cut from the 2H crystal, as r²SCAN+rVV10 relaxes that. Its edges are the free sheet's in HSE06, each moved as spin–orbit coupling moves r²SCAN's. The code is our DFT code, but for the crystal, the spin–orbit shifts and the glass's ε∞, which are VASP's.", "check_against_measurements": {"summary": "This method failed its check, against 20 barriers for holes by photoemission on MoS₂ and WS₂ of one or more layers. A change of insulator was 1.31 eV off (root mean square), where 0.5 was allowed and predicting no change gives 1.28. The values were 1.0 eV off, and the worst, one each of TiO₂ and ZnO, 2.5 eV. Three changes of channel on silica were 0.95 eV off, against 0.57. Six conduction edges by internal photoemission were from 0.4 eV too low to 1.4 eV too high. These figures are from before hydrogen was tethered to the anions in the melt. The channel's gap, which the barrier for electrons subtracts, is unchecked, as are the density, the permittivity and the bonds.", "properties": {}}, "caveats": ["The barriers rest on the dipoles of the film's faces, which the potential and the assumed amount of hydrogen set, and the standard errors leave that out. The potential feels no long-range field, and nothing keeps a film unpolarised. So a stack's barriers are for the film's middle, between faces whose own can differ by 2 eV. An insulator that is grown on a sheet may meet it quite differently, and its screening of the sheet's gap isn't included.", "A stack has a gap if r²SCAN gives it over 0.3 eV at its one k-point. The others are averaged in, and the mean is unsound if they are the majority.", "By our own rule, a cell is partly crystallised if its cations' strongest Bragg peak is over half a perfect crystal's. Glassy ones have 0.15 to 0.4 of it, and some lie between.", "The hybrid's gaps of these glasses can miss those of real films by about 2 eV either way. Silica's is 9.9 eV against a measured 8.9 (Afanas'ev and Stesmans, 2000).", "The quick quench leaves defects in some films, such as molecules of water, or silicon with under four anions."], "this_stack": {"electron_barrier_ev": 3.081, "hole_barrier_ev": 0.582, "r2scan_gap_at_one_k_point_ev": 1.214}, "mean_of_all_stacks": {"electron_barrier_ev": 2.875, "hole_barrier_ev": 0.791, "percent_with_a_gap": 100.0}, "partly_crystallised": false, "strongest_bragg_peak_of_the_cations": 0.35, "closest_pair_across_without_hydrogen": {"atoms": "Se–O", "angstrom": 2.77}, "hydrogens_on_no_anion": 0, "oxygens_with_two_or_more_hydrogens": 0, "quench_ps": 15.0, "structure_from_learned_potential": {"lattice_angstrom": [[11.46, 0.0, 0.0], [-5.73, 9.924, 0.0], [0.0, 0.0, 25.005]], "sites_fractional": [["Mo", 0.1662, 0.6598, 0.0805], ["Se", 0.8342, 0.326, 0.0129], ["Se", 0.8291, 0.3282, 0.1428], ["Mo", 0.3317, 0.9918, 0.0793], ["Se", 0.0014, 0.6607, 0.0128], ["Se", 0.9965, 0.6569, 0.145], ["Mo", 0.167, 0.1582, 0.0795], ["Se", 0.8335, 0.8264, 0.0133], ["Se", 0.8323, 0.8261, 0.1459], ["Mo", 0.3347, 0.4936, 0.0807], ["Se", 0.9997, 0.1597, 0.0149], ["Se", 0.001, 0.16, 0.1456], ["Mo", 0.5002, 0.8265, 0.0797], ["Se", 0.1675, 0.4932, 0.0163], ["Se", 0.1668, 0.4929, 0.1469], ["Mo", 0.5011, 0.3259, 0.0774], ["Se", 0.1652, 0.9918, 0.0131], ["Se", 0.1661, 0.9925, 0.146], ["Mo", 0.6668, 0.66, 0.0792], ["Se", 0.3317, 0.3269, 0.0128], ["Se", 0.3362, 0.325, 0.1444], ["Mo", 0.8321, 0.9919, 0.0798], ["Se", 0.4995, 0.6595, 0.0134], ["Se", 0.5009, 0.6604, 0.1462], ["Mo", 0.664, 0.158, 0.0783], ["Se", 0.3322, 0.8247, 0.0136], ["Se", 0.3331, 0.8265, 0.1462], ["Mo", 0.8309, 0.4944, 0.0774], ["Se", 0.498, 0.157, 0.0118], ["Se", 0.4989, 0.1601, 0.1446], ["Mo", 0.999, 0.8262, 0.0797], ["Se", 0.6661, 0.4949, 0.0112], ["Se", 0.6647, 0.4914, 0.1445], ["Mo", 1.0, 0.3271, 0.0807], ["Se", 0.6664, 0.9917, 0.0126], ["Se", 0.6663, 0.9944, 0.1455], ["Y", 0.1107, 0.48, 0.6138], ["O", 0.9529, 0.4331, 0.6771], ["O", 0.5446, 0.0836, 0.4402], ["Y", 0.664, 0.9807, 0.4733], ["Y", 0.9321, 0.7309, 0.3581], ["Y", 0.3279, 0.961, 0.751], ["Y", 0.2539, 0.0702, 0.3711], ["O", 0.7893, 0.5556, 0.309], ["Y", 0.7972, 0.4776, 0.6232], ["Y", 0.0655, 0.8413, 0.6173], ["O", 0.1236, 0.275, 0.6789], ["Y", 0.7393, 0.7903, 0.592], ["O", 0.0144, 0.5947, 0.5851], ["O", 0.2417, 0.737, 0.7824], ["Y", 0.4062, 0.6271, 0.5057], ["O", 0.3343, 0.1469, 0.6984], ["Y", 0.7081, 0.597, 0.7177], ["O", 0.9579, 0.0756, 0.2866], ["Y", 0.6459, 0.1832, 0.7158], ["O", 0.1546, 0.502, 0.9023], ["O", 0.7657, 0.3122, 0.3278], ["O", 0.5011, 0.167, 0.7823], ["Y", 0.6223, 0.6983, 0.8329], ["O", 0.78, 0.4424, 0.425], ["Y", 0.4446, 0.3204, 0.7604], ["O", 0.9128, 0.6717, 0.6747], ["O", 0.5783, 0.6344, 0.5423], ["Y", 0.8828, 0.018, 0.371], ["O", 0.4652, 0.51, 0.7172], ["Y", 0.3315, 0.6037, 0.7567], ["O", 0.2576, 0.0775, 0.4547], ["O", 0.9977, 0.2756, 0.576], ["Y", 0.2259, 0.7106, 0.4323], ["O", 0.785, 0.1976, 0.5025], ["O", 0.79, 0.1179, 0.6803], ["O", 0.6315, 0.5073, 0.8093], ["Y", 0.3588, 0.4451, 0.3957], ["O", 0.8705, 0.7168, 0.4439], ["O", 0.2462, 0.2522, 0.7924], ["Y", 0.8827, 0.4552, 0.2646], ["O", 0.5374, 0.6461, 0.4308], ["O", 0.2483, 0.3756, 0.2441], ["O", 0.818, 0.861, 0.8667], ["O", 0.7065, 0.9487, 0.5594], ["O", 0.2396, 0.6098, 0.6821], ["O", 0.4576, 0.1895, 0.3258], ["O", 0.4319, 0.9679, 0.5847], ["Y", 0.6686, 0.5832, 0.4738], ["Y", 0.949, 0.8102, 0.816], ["Y", 0.0792, 0.2989, 0.2941], ["O", 0.222, 0.8405, 0.6734], ["O", 0.2156, 0.0278, 0.5745], ["Y", 0.4524, 0.5203, 0.6294], ["Y", 0.2331, 0.7082, 0.3103], ["Y", 0.7528, 0.4049, 0.8097], ["Y", 0.6555, 0.2841, 0.4847], ["O", 0.9987, 0.9788, 0.6506], ["O", 0.9268, 0.0758, 0.7677], ["O", 0.3122, 0.6137, 0.3729], ["Y", 0.2066, 0.3718, 0.8486], ["Y", 0.0101, 0.2571, 0.4833], ["O", 0.0047, 0.2006, 0.884], ["O", 0.5068, 0.3816, 0.4392], ["O", 0.5058, 0.5, 0.3271], ["Y", 0.8171, 0.0431, 0.8392], ["Y", 0.4001, 0.8125, 0.6401], ["O", 0.8758, 0.0169, 0.458], ["O", 0.1472, 0.8053, 0.4875], ["O", 0.99, 0.2515, 0.3863], ["O", 0.908, 0.2756, 0.2409], ["O", 0.7643, 0.7924, 0.3294], ["O", 0.2476, 0.2593, 0.3436], ["O", 0.4562, 0.8367, 0.3028], ["O", 0.0577, 0.4986, 0.4666], ["O", 0.0764, 0.7838, 0.8797], ["O", 0.1261, 0.4515, 0.7877], ["O", 0.6604, 0.9475, 0.3822], ["Y", 0.1158, 0.1669, 0.6038], ["Y", 0.0268, 0.9379, 0.4798], ["Y", 0.9562, 0.6092, 0.502], ["O", 0.6631, 0.5704, 0.6321], ["O", 0.3975, 0.5616, 0.8337], ["O", 0.5038, 0.9572, 0.7074], ["Y", 0.0705, 0.6463, 0.7148], ["Y", 0.7028, 0.9185, 0.7212], ["O", 0.6799, 0.3937, 0.7205], ["Y", 0.5461, 0.7382, 0.3499], ["Y", 0.3295, 0.2601, 0.505], ["O", 0.9144, 0.7981, 0.5507], ["O", 0.9367, 0.6063, 0.7897], ["Y", 0.0944, 0.6127, 0.8466], ["Y", 0.9713, 0.2846, 0.7296], ["O", 0.3448, 0.3143, 0.5936], ["Y", 0.3875, 0.3341, 0.2755], ["O", 0.4189, 0.816, 0.4803], ["O", 0.3011, 0.8945, 0.3694], ["O", 0.2714, 0.4147, 0.4762], ["O", 0.6227, 0.8816, 0.8028], ["Y", 0.6358, 0.3915, 0.3574], ["Y", 0.5204, 0.025, 0.3526], ["Y", 0.3576, 0.979, 0.5046], ["O", 0.1204, 0.9295, 0.769], ["O", 0.7488, 0.4774, 0.5335], ["O", 0.6574, 0.2447, 0.6246], ["Y", 0.4164, 0.1467, 0.6148], ["O", 0.7689, 0.7758, 0.7621], ["O", 0.8817, 0.4592, 0.8821], ["O", 0.5851, 0.7705, 0.6579], ["O", 0.0619, 0.6486, 0.3764], ["O", 0.7941, 0.2402, 0.7839], ["O", 0.3279, 0.6021, 0.5862], ["O", 0.4735, 0.1984, 0.5301], ["O", 0.105, 0.1508, 0.515], ["Y", 0.9462, 0.4224, 0.3862], ["Y", 0.7739, 0.1474, 0.5939], ["Y", 0.1173, 0.0975, 0.7293], ["O", 0.0345, 0.9491, 0.3823], ["O", 0.0624, 0.4847, 0.303], ["O", 0.0652, 0.7372, 0.2749], ["H", 0.8323, 0.1863, 0.238], ["H", 0.7493, 0.7269, 0.3017], ["H", 0.0649, 0.7802, 0.2419], ["H", 0.9179, 0.0191, 0.256], ["H", 0.072, 0.4402, 0.9203], ["H", 0.0942, 0.8223, 0.9149], ["H", 0.0048, 0.1815, 0.9216], ["H", 0.862, 0.4236, 0.9178]]}, "structure_after_r2scan": {"lattice_angstrom": [[11.46, 0.0, 0.0], [-5.73, 9.924, 0.0], [0.0, 0.0, 25.005]], "sites_fractional": [["Mo", 0.2283, 0.7013, 0.0846], ["Se", 0.896, 0.3686, 0.0174], ["Se", 0.8946, 0.373, 0.1476], ["Mo", 0.3943, 0.0351, 0.0848], ["Se", 0.0638, 0.7043, 0.0173], ["Se", 0.0597, 0.7002, 0.1502], ["Mo", 0.2271, 0.2013, 0.0852], ["Se", 0.8947, 0.8685, 0.0178], ["Se", 0.8942, 0.869, 0.1509], ["Mo", 0.3949, 0.5357, 0.086], ["Se", 0.0626, 0.2027, 0.0185], ["Se", 0.0603, 0.2024, 0.1513], ["Mo", 0.5607, 0.868, 0.0845], ["Se", 0.2314, 0.5366, 0.019], ["Se", 0.2285, 0.5351, 0.1527], ["Mo", 0.5626, 0.3682, 0.0832], ["Se", 0.228, 0.0357, 0.0183], ["Se", 0.2277, 0.0351, 0.1517], ["Mo", 0.7275, 0.7019, 0.0843], ["Se", 0.3934, 0.3688, 0.0186], ["Se", 0.3968, 0.3676, 0.1507], ["Mo", 0.8943, 0.0355, 0.0841], ["Se", 0.5599, 0.7009, 0.0183], ["Se", 0.5623, 0.7032, 0.1518], ["Mo", 0.7272, 0.2009, 0.0837], ["Se", 0.3941, 0.8683, 0.0181], ["Se", 0.3941, 0.868, 0.1513], ["Mo", 0.8942, 0.5379, 0.0819], ["Se", 0.5602, 0.2001, 0.0173], ["Se", 0.5625, 0.2026, 0.1509], ["Mo", 0.0615, 0.8692, 0.0846], ["Se", 0.7265, 0.5366, 0.0162], ["Se", 0.7282, 0.5344, 0.15], ["Mo", 0.0642, 0.3702, 0.0848], ["Se", 0.7271, 0.0338, 0.0174], ["Se", 0.7274, 0.0351, 0.1505], ["Y", 0.0963, 0.4724, 0.6114], ["O", 0.9384, 0.4218, 0.6752], ["O", 0.5335, 0.0786, 0.4389], ["Y", 0.6485, 0.9717, 0.472], ["Y", 0.91, 0.7192, 0.3573], ["Y", 0.3119, 0.9501, 0.7484], ["Y", 0.225, 0.0425, 0.3664], ["O", 0.778, 0.5269, 0.3113], ["Y", 0.7807, 0.4659, 0.6224], ["Y", 0.0498, 0.8297, 0.6153], ["O", 0.1056, 0.2573, 0.6784], ["Y", 0.7282, 0.7813, 0.5912], ["O", 0.0002, 0.5874, 0.5842], ["O", 0.225, 0.725, 0.7811], ["Y", 0.3927, 0.6191, 0.5047], ["O", 0.3158, 0.1335, 0.6962], ["Y", 0.6917, 0.5855, 0.7155], ["O", 0.941, 0.0676, 0.283], ["Y", 0.6301, 0.1721, 0.7122], ["O", 0.142, 0.4902, 0.9038], ["O", 0.7102, 0.2613, 0.3299], ["O", 0.4873, 0.1592, 0.7791], ["Y", 0.6053, 0.6825, 0.8298], ["O", 0.755, 0.4281, 0.4241], ["Y", 0.4255, 0.3082, 0.7576], ["O", 0.8971, 0.6614, 0.6733], ["O", 0.5643, 0.6269, 0.541], ["Y", 0.8646, 0.0118, 0.3694], ["O", 0.4501, 0.5008, 0.7157], ["Y", 0.3163, 0.5945, 0.7551], ["O", 0.2384, 0.0665, 0.4503], ["O", 0.9853, 0.2681, 0.5742], ["Y", 0.2078, 0.6954, 0.4319], ["O", 0.7698, 0.187, 0.5024], ["O", 0.7749, 0.1069, 0.6786], ["O", 0.6159, 0.4947, 0.8062], ["Y", 0.3375, 0.4352, 0.3942], ["O", 0.8507, 0.7046, 0.4424], ["O", 0.2279, 0.2377, 0.7909], ["Y", 0.8236, 0.3934, 0.2652], ["O", 0.5175, 0.6352, 0.4284], ["O", 0.2237, 0.3574, 0.2391], ["O", 0.7998, 0.8441, 0.8656], ["O", 0.6949, 0.9388, 0.5575], ["O", 0.2238, 0.5983, 0.6808], ["O", 0.4267, 0.1775, 0.3232], ["O", 0.4103, 0.9548, 0.5811], ["Y", 0.6499, 0.5715, 0.4726], ["Y", 0.9318, 0.7935, 0.8138], ["Y", 0.0607, 0.2935, 0.2938], ["O", 0.2064, 0.8293, 0.6715], ["O", 0.1957, 0.0192, 0.5731], ["Y", 0.4384, 0.5125, 0.6273], ["Y", 0.2144, 0.7113, 0.3108], ["Y", 0.7353, 0.3901, 0.8063], ["Y", 0.6419, 0.2742, 0.4867], ["O", 0.9769, 0.9642, 0.6478], ["O", 0.9096, 0.0622, 0.7659], ["O", 0.2897, 0.6003, 0.3678], ["Y", 0.1878, 0.3582, 0.8459], ["Y", 0.9936, 0.2498, 0.4813], ["O", 0.9827, 0.1885, 0.8838], ["O", 0.485, 0.3726, 0.4372], ["O", 0.4856, 0.4826, 0.3253], ["Y", 0.8006, 0.0262, 0.8371], ["Y", 0.3833, 0.802, 0.6374], ["O", 0.8597, 0.0122, 0.4553], ["O", 0.1315, 0.7953, 0.4853], ["O", 0.9682, 0.2465, 0.3825], ["O", 0.8709, 0.2341, 0.2414], ["O", 0.7446, 0.7787, 0.3274], ["O", 0.2204, 0.2481, 0.3417], ["O", 0.4365, 0.8309, 0.3012], ["O", 0.0341, 0.4873, 0.4636], ["O", 0.0532, 0.7629, 0.8793], ["O", 0.1095, 0.4399, 0.7866], ["O", 0.6433, 0.9375, 0.3805], ["Y", 0.1008, 0.1558, 0.6016], ["Y", 0.011, 0.9306, 0.4775], ["Y", 0.9396, 0.6053, 0.5022], ["O", 0.6475, 0.5593, 0.63], ["O", 0.3794, 0.5459, 0.8317], ["O", 0.4875, 0.9458, 0.705], ["Y", 0.0545, 0.6356, 0.7133], ["Y", 0.6868, 0.9074, 0.7189], ["O", 0.6681, 0.3839, 0.7169], ["Y", 0.5249, 0.7299, 0.3484], ["Y", 0.3107, 0.2492, 0.5016], ["O", 0.9, 0.7845, 0.5482], ["O", 0.9207, 0.5928, 0.7886], ["Y", 0.0779, 0.5962, 0.8449], ["Y", 0.9548, 0.2724, 0.7274], ["O", 0.3283, 0.3062, 0.5907], ["Y", 0.3611, 0.3141, 0.2767], ["O", 0.4043, 0.8056, 0.4774], ["O", 0.2905, 0.8845, 0.3732], ["O", 0.2531, 0.4086, 0.4745], ["O", 0.6062, 0.8664, 0.8007], ["Y", 0.6044, 0.3732, 0.3595], ["Y", 0.5141, 0.0263, 0.3515], ["Y", 0.3429, 0.9693, 0.4993], ["O", 0.104, 0.9153, 0.7676], ["O", 0.7322, 0.4691, 0.5326], ["O", 0.6418, 0.232, 0.6212], ["Y", 0.398, 0.1338, 0.6116], ["O", 0.7547, 0.7645, 0.7603], ["O", 0.867, 0.435, 0.8789], ["O", 0.5712, 0.7601, 0.6558], ["O", 0.0457, 0.6414, 0.375], ["O", 0.7764, 0.2266, 0.7809], ["O", 0.3142, 0.5967, 0.5849], ["O", 0.4532, 0.1865, 0.5273], ["O", 0.0874, 0.141, 0.5124], ["Y", 0.9226, 0.4177, 0.3851], ["Y", 0.7626, 0.1373, 0.5921], ["Y", 0.0987, 0.0827, 0.727], ["O", 0.0089, 0.9367, 0.3829], ["O", 0.0207, 0.4688, 0.2972], ["O", 0.088, 0.8116, 0.2882], ["H", 0.8246, 0.1419, 0.2531], ["H", 0.7266, 0.7245, 0.2955], ["H", 0.0604, 0.8142, 0.252], ["H", 0.953, 0.0055, 0.2618], ["H", 0.0647, 0.4323, 0.9252], ["H", 0.0525, 0.7861, 0.916], ["H", 0.9897, 0.1672, 0.9205], ["H", 0.8599, 0.3665, 0.9029]]}, "definitions": "The barrier for holes is the channel's valence edge less the insulator's, and that for electrons is the insulator's conduction edge less the channel's. By our own rule, the glass's valence edge passes over one filled level for every 20 anions, which in oxides usually puts it 0.2 to 0.7 eV under the highest, and with nitrogen can put it further. Its conduction edge passes over up to as many empty levels that are spread over fewer than ten atoms.", "run_times": ["r²SCAN and HSE06 on the channel in our DFT code, 2 runs (3 to 12 atoms): 10 to 58 s each on 16 vCPUs (AMD EPYC).", "melt, quench and vibrations of the glass with PET-MAD, 6 runs (100 atoms): 794 to 1,457 s each on 4 vCPUs (AMD EPYC, Intel Xeon).", "r²SCAN relaxation of the glass in our DFT code, 6 runs (100 atoms): 71 to 793 s each on 16 vCPUs (AMD EPYC, Intel Xeon).", "levels of the glass in our DFT code, once with HSE06 and twice with dielectric-dependent PBE0, 6 runs (100 atoms): 268 to 374 s each on 16 vCPUs (AMD EPYC, Intel Xeon).", "melt and quench of the film with PET-MAD, 16 runs (127 atoms): 957 to 2,877 s each on 4 vCPUs (AMD EPYC, Intel Xeon).", "relaxation of the sheet on the film with PET-MAD and D3, 16 runs (163 atoms): 253 to 617 s each on 4 vCPUs (AMD EPYC, Intel Xeon).", "r²SCAN+rVV10 relaxation of the stack in our DFT code, 16 runs (163 atoms): 69 to 204 s each on 16 vCPUs (AMD EPYC, Intel Xeon)."]}